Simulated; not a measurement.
{"formula": "Ag2CdMnBr6", "space_group": "R3", "property": "band gap", "method": {"name": "HSE06, without phonons or spin–orbit coupling", "program": "dft", "known_error": "We have no test on such magnets, and in our tests on 44 magnetic insulators of 3d metals HSE06 missed the measured gap by 0.7 eV on average."}, "notes": ["Whether the gap is direct is judged in the zone of the magnetic cell, which is twice as large as the crystal's primitive cell and folds its bands.", "Excitations within a partly filled d shell can absorb light far below this gap.", "The remaining notes are on the crystal's structure and ground state.", "r²SCAN+U+rVV10 can choose the wrong magnetic order, or give one to a crystal that really has none."], "values": {"band_gap_eV": 2.79, "gap_type": "direct", "least_direct_gap_eV": 2.79, "sizes_of_the_largest_moments_within_atomic_spheres_μB": {"Mn": 4.55}}, "structure": {"cell": {"a": 7.013, "c": 18.66}, "sites": [["Ag", "3a", 0, 0, 0], ["Ag", "3a", 0, 0, 0.4976], ["Cd", "3a", 0, 0, 0.2005], ["Mn", "3a", 0, 0, 0.6993], ["Br", "9b", 0.0301, 0.337, 0.7748], ["Br", "9b", 0.0355, 0.6854, 0.2767]], "relaxed_in": "r²SCAN+U+rVV10 (U = 1.7 eV on Mn)", "starting_structure": "a calculated one from the Alexandria database"}, "ground_state": {"method": "r²SCAN+U+rVV10", "program": "dft", "energy_above_hull_meV_per_atom": 43, "band_gap_eV": 2.02, "magnetic_order": "antiferromagnetic"}, "run_times": {"this_property": ["HSE06 single point with band energies (20 atoms, 18 k-points, bands at 7 k-points, spin-polarised): 61 s on 32 vCPUs (AMD EPYC)."]}}